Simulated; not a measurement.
{"material": "amorphous La₅₄Si₄₆ oxynitride with 23% N", "family": "amorphous high-κ oxides", "design": {"base": "La", "second": "Si", "second_percent": 46, "third": null, "third_percent": 0, "fourth": null, "fourth_percent": 0, "nitrogen": 23}, "nominal_atomic_percent": {"La": 21.16, "N": 13.99, "O": 46.82, "Si": 18.03}, "method": "One cell of this glass, which learned potentials quenched from the melt and DFT then relaxed. One cell's values scatter about the glass's. Springs kept the hot anions from pairing. So fast a quench leaves more disorder than a real glass has, and the composition may really crystallise or unmix. VASP then calculated the cells in r²SCAN+rVV10 at one k-point, without spin. A cell counts as relaxed if no force is over 0.15 eV/Å. A learned potential proposes how the ions follow a strain or a field, and directions in which it slides are pinned. That can leave one cell's modulus a fifth too high. The moduli are Voigt's averages, an upper bound. Neighbours are counted within 1.32 times the cation's usual distance to its three nearest anions, and their means are over the cations. The mean bond length averages each kind of bond's median. The formation energy is from the elements' crystals and molecules, whose runs had their own cutoff and k-meshes, with no correction. The electrons' responses are plain r²SCAN's. The spectrum is of independent electrons on a finer mesh, with the empty bands raised by HSE06's shift. Tauc's line is fitted where α is 30,000 to 200,000 per cm, and no gap is given where it ends well below the cells' lowest transitions. The index is at 633 nm, from ε∞ in a finite field, with that spectrum's dispersion.", "check_against_measurements": {"summary": "Against measurements on dense films and bulk glasses of oxides and oxynitrides, this method's mean error, and its root-mean-square error in a change, were: density 1% low and 5% (45 cases); Young's modulus 18% low and 21% (29 cases); index 1% high and 3% (34 cases); dielectric constant κ 3% low and 37% (76 cases); Tauc gap 13% low and 23% (31 cases, and 1 with no value). Over amorphous materials of all sorts, they were 1% high and 2% for 50 bond lengths, and 1% high and 13% for 53 coordination numbers. No formation energy or thermal conductivity was compared.", "properties": {"density": {"bar": "met", "least_change_taken_as_resolved": "12%"}, "Young's modulus": {"bar": "missed, with an error in a change of 21% (23% among films), against a bar of 11% and 64% for predicting no change", "least_change_taken_as_resolved": "26%"}, "refractive index": {"bar": "missed, with an error in a change of 4.1% among films, against a bar of 3.5% and 19% for predicting no change", "least_change_taken_as_resolved": "7%"}, "dielectric constant κ": {"bar": "missed, with an error in a change of 37% (45% among films), against a bar of 15% and 90% for predicting no change", "least_change_taken_as_resolved": "57%"}, "Tauc gap": {"bar": "missed, with an error in a change of 23%, against a bar of 9% and 39% for predicting no change", "least_change_taken_as_resolved": "26%"}, "mean bond length": {"bar": "missed, with an error in a change of 2.7% among films, against a bar of 2% and 22% for predicting no change", "least_change_taken_as_resolved": "4%"}, "mean coordination number": {"bar": "missed, with an error in a change of 13% (15% among films), against a bar of 10% and 69% for predicting no change", "least_change_taken_as_resolved": "17%"}}}, "atoms_in_the_cell": {"La": 20, "N": 14, "O": 45, "Si": 18}, "density_g_per_cm3": 5.011, "youngs_modulus_gpa": 92.29, "mean_coordination": 5.658, "mean_bond_length_angstrom": 2.263, "formation_energy_ev_per_atom": -2.958, "static_dielectric_constant": 16.404, "refractive_index": 1.976, "tauc_gap_ev": 4.39, "bulk_modulus_gpa": 86.285, "shear_modulus_gpa": 34.912, "electronic_dielectric_constant": 3.786, "hse06_gap_between_levels_at_gamma_ev": 3.779, "failures": [], "structure_from_the_learned_potential": {"cubic_cell_side_angstrom": 11.183, "positions_angstrom": {"La": [[3.845, 3.451, 0.775], [2.565, 7.897, 4.365], [0.346, 1.838, 3.932], [3.914, 7.703, 7.941], [0.226, 5.442, 6.164], [8.505, 4.001, 4.511], [0.916, 5.127, 2.543], [4.863, 2.87, 8.207], [9.218, 10.66, 2.258], [9.988, 10.039, 9.451], [3.153, 7.467, 0.521], [5.506, 6.224, 2.917], [10.496, 5.709, 10.036], [10.894, 2.307, 0.608], [11.146, 2.253, 7.964], [7.675, 1.661, 10.021], [2.98, 0.253, 5.646], [6.334, 5.627, 10.096], [8.224, 7.412, 6.916], [5.279, 10.322, 1.912]], "N": [[9.603, 3.345, 9.562], [9.144, 6.318, 5.152], [7.016, 11.035, 6.009], [8.24, 6.497, 0.234], [1.182, 9.241, 8.756], [3.81, 4.612, 6.885], [8.934, 0.795, 8.173], [9.85, 8.845, 0.438], [2.747, 9.998, 0.953], [0.726, 9.496, 5.962], [9.676, 9.028, 4.2], [9.253, 9.553, 7.003], [5.98, 4.69, 5.068], [9.94, 6.905, 2.402]], "O": [[3.043, 6.027, 9.565], [7.787, 8.703, 9.96], [5.731, 3.386, 10.432], [9.575, 3.716, 6.857], [1.635, 2.819, 6.145], [10.781, 3.976, 4.276], [1.431, 2.863, 2.199], [3.919, 2.718, 5.011], [2.311, 10.423, 3.624], [7.768, 5.185, 2.604], [6.535, 2.193, 4.601], [10.725, 7.369, 7.707], [3.03, 3.284, 9.48], [0.459, 0.163, 1.995], [8.58, 5.61, 8.478], [4.495, 6.898, 5.411], [0.416, 6.941, 4.355], [5.038, 3.625, 2.79], [1.389, 0.431, 10.277], [7.194, 3.387, 8.176], [0.81, 8.759, 2.279], [5.845, 6.251, 7.514], [0.922, 4.623, 8.471], [6.217, 9.621, 8.172], [4.386, 9.624, 6.401], [3.841, 1.173, 0.434], [1.963, 7.361, 6.813], [9.723, 1.892, 2.622], [2.217, 4.929, 4.721], [0.678, 6.964, 0.464], [4.576, 8.338, 2.554], [9.79, 0.292, 5.501], [3.433, 10.598, 9.54], [4.925, 0.133, 4.242], [2.863, 6.352, 2.487], [5.204, 8.189, 10.112], [9.971, 4.601, 1.09], [6.221, 10.767, 10.622], [1.422, 4.462, 11.019], [4.931, 5.764, 0.692], [4.849, 0.747, 7.315], [7.199, 0.097, 3.157], [9.384, 0.569, 11.101], [1.732, 0.575, 7.687], [7.322, 8.947, 1.417]], "Si": [[8.258, 8.198, 0.347], [5.329, 3.304, 4.333], [5.624, 10.561, 6.959], [10.911, 7.918, 1.358], [1.918, 10.725, 8.892], [8.909, 5.736, 1.615], [8.624, 11.131, 6.756], [10.289, 9.778, 5.586], [6.461, 0.539, 4.509], [1.599, 10.223, 2.174], [5.064, 5.565, 6.19], [9.988, 7.359, 4.086], [2.158, 4.643, 9.552], [2.852, 3.841, 5.705], [6.258, 9.397, 9.812], [2.91, 0.033, 11.015], [8.697, 3.978, 8.241], [0.776, 8.428, 7.302]]}}, "structure_relaxed_by_dft": {"cubic_cell_side_angstrom": 11.165, "positions_angstrom": {"La": [[3.823, 3.476, 0.786], [2.568, 7.889, 4.374], [0.356, 1.834, 3.917], [3.904, 7.693, 7.932], [0.224, 5.436, 6.167], [8.501, 3.976, 4.493], [0.91, 5.132, 2.55], [4.855, 2.857, 8.192], [9.194, 10.654, 2.252], [9.989, 10.029, 9.447], [3.137, 7.436, 0.516], [5.489, 6.202, 2.916], [10.487, 5.705, 10.013], [10.863, 2.315, 0.603], [11.161, 2.254, 7.953], [7.647, 1.651, 9.999], [2.977, 0.279, 5.623], [6.324, 5.6, 10.059], [8.185, 7.407, 6.923], [5.25, 10.287, 1.916]], "N": [[9.601, 3.346, 9.556], [9.117, 6.321, 5.151], [6.996, 10.994, 5.981], [8.222, 6.478, 0.226], [1.25, 9.204, 8.761], [3.815, 4.611, 6.888], [8.921, 0.79, 8.165], [9.83, 8.82, 0.428], [2.729, 9.968, 0.923], [0.737, 9.472, 5.963], [9.685, 9.026, 4.174], [9.243, 9.54, 6.987], [5.981, 4.679, 5.068], [9.93, 6.876, 2.393]], "O": [[3.086, 6.0, 9.542], [7.763, 8.686, 9.931], [5.719, 3.373, 10.423], [9.558, 3.711, 6.842], [1.642, 2.814, 6.15], [10.776, 3.967, 4.285], [1.432, 2.872, 2.194], [3.919, 2.715, 5.013], [2.285, 10.432, 3.618], [7.757, 5.159, 2.601], [6.538, 2.186, 4.591], [10.708, 7.376, 7.746], [3.001, 3.242, 9.448], [0.445, 0.161, 1.967], [8.567, 5.607, 8.466], [4.514, 6.896, 5.401], [0.417, 6.926, 4.343], [5.036, 3.608, 2.788], [1.365, 0.451, 10.249], [7.177, 3.397, 8.155], [0.82, 8.733, 2.278], [5.847, 6.25, 7.516], [0.931, 4.64, 8.448], [6.188, 9.591, 8.147], [4.346, 9.614, 6.377], [3.811, 1.192, 0.489], [1.959, 7.327, 6.808], [9.696, 1.9, 2.648], [2.219, 4.939, 4.729], [0.682, 6.944, 0.459], [4.521, 8.32, 2.579], [9.784, 0.301, 5.484], [3.452, 10.66, 9.524], [4.905, 0.146, 4.226], [2.896, 6.28, 2.463], [5.165, 8.192, 10.105], [9.956, 4.579, 1.082], [6.196, 10.764, 10.597], [1.446, 4.479, 11.006], [4.944, 5.751, 0.691], [4.848, 0.749, 7.295], [7.176, 0.101, 3.132], [9.348, 0.563, 11.107], [1.718, 0.571, 7.661], [7.285, 8.923, 1.406]], "Si": [[8.237, 8.177, 0.336], [5.333, 3.299, 4.336], [5.605, 10.533, 6.927], [10.894, 7.9, 1.355], [1.934, 10.715, 8.873], [8.891, 5.718, 1.602], [8.61, 11.112, 6.745], [10.283, 9.757, 5.576], [6.449, 0.533, 4.496], [1.595, 10.205, 2.158], [5.066, 5.556, 6.19], [9.969, 7.35, 4.077], [2.173, 4.632, 9.526], [2.859, 3.845, 5.712], [6.236, 9.385, 9.791], [2.897, 0.059, 11.008], [8.69, 3.971, 8.233], [0.792, 8.414, 7.311]]}}, "run_times": ["melt and quench on the learned potential PET-MAD-S 1.6 (with VASP's single points, to correct its pressure), 6 runs (97 to 102 atoms): 6,552 to 9,487 s each on 4 vCPUs (AMD EPYC).", "r²SCAN+rVV10 relaxation in VASP, 6 runs (97 to 102 atoms): 438 to 2,401 s each on 16 vCPUs (AMD EPYC, Intel Xeon).", "r²SCAN response to a field in VASP, 4 runs (97 to 102 atoms): 2,039 to 3,754 s each on 16 vCPUs (AMD EPYC).", "r²SCAN+rVV10 force constants in VASP, 4 runs (97 to 102 atoms): 909 to 1,262 s each on 16 vCPUs (AMD EPYC).", "r²SCAN+rVV10 elastic constants in VASP, 6 runs (97 to 102 atoms): 1,062 to 1,956 s each on 16 vCPUs (AMD EPYC, Intel Xeon).", "HSE06 levels in VASP, 4 runs (97 to 102 atoms): 428 to 556 s each on 16 vCPUs (AMD EPYC).", "r²SCAN optical spectrum in VASP, 4 runs (97 to 102 atoms): 970 to 1,294 s each on 16 vCPUs (AMD EPYC, Intel Xeon)."]}